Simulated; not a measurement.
{"formula": "CoPt5Sb", "space_group": "P4/mmm", "property": "band gap", "method": {"name": "HSE06, without phonons or spin–orbit coupling", "program": "dft", "known_error": "In our tests HSE06 closed several narrow gaps, of up to 0.3 eV, and an optical one of 0.75 eV. A zero can also be false where the real crystal has a lower symmetry."}, "notes": ["The run keeps the crystal's symmetry, so it could miss a gap that needs orbitals or charges to order.", "The remaining notes are on the crystal's structure and ground state.", "r²SCAN puts the magnetic metals Cr, Fe and Co too low in energy beside many of their compounds, so one that has been made can seem unstable, most of all where that element is among its competing phases.", "r²SCAN can give a metal moments that are too large, or that the real one lacks, and can choose the wrong order."], "structure": {"cell": {"a": 3.905, "c": 7.613}, "sites": [["Co", "1a", 0, 0, 0], ["Pt", "1c", 0.5, 0.5, 0], ["Pt", "4i", 0, 0.5, 0.2548], ["Sb", "1d", 0.5, 0.5, 0.5]], "relaxed_in": "r²SCAN", "starting_structure": "a calculated one from the Alexandria database"}, "values": {"band_gap_eV": 0.0}, "ground_state": {"method": "r²SCAN", "program": "dft", "energy_above_hull_meV_per_atom": 4, "band_gap_eV": 0.0, "band_gap_with_spin_orbit_eV": 0.0, "magnetic_order": "antiferromagnetic"}, "run_times": {"this_property": ["HSE06 single point with band energies (14 atoms, 72 k-points, bands at 14 k-points, spin-polarised): 2.1 min on 16 vCPUs (AMD EPYC).", "HSE06 single point (14 atoms, 72 k-points, spin-polarised): 67 s on 16 vCPUs (AMD EPYC).", "Together these used 52 vCPU-minutes."]}}